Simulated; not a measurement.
{"formula": "TmIrSn", "space_group": "P-62m", "property": "plasma frequency and Fermi velocity", "method": {"name": "r²SCAN", "program": "Our DFT code and BoltzTraP2 26.3.1", "known_error": "In our tests on 28 metals, its plasma frequencies missed the measured ones by 13% in the median and were mostly too high, most of all in the magnets Fe and FeSn, at 1.7 and 2.6 times the measured."}, "notes": ["BoltzTraP2 interpolated the bands from 1600 irreducible k-points. The sums over the Fermi surface are at 300 K, without spin–orbit coupling. The plasma frequency is Drude's, unscreened. All electrons are taken to have one mean free path λ, which isn't calculated. Correlations that make electrons heavier are left out.", "The remaining notes are on the crystal's structure and ground state.", "Tm is calculated as trivalent, with its 4f electrons held in the core, so their moment and levels are left out. Its PAW file is pslibrary's, regenerated with an added f projector that was set by agreement with VASP.", "The ground state's values with spin–orbit coupling are our DFT code's without it, plus the changes that VASP finds in r²SCAN, since our DFT code can't add it with our PAW files that hold 4f electrons in the core."], "caution": "The crystal's structure or ground state is in some doubt; see the notes after the results.", "values": {"plasma_frequency_eV": 3.65, "rms_fermi_velocity_1e5_m_per_s": 4.03, "resistivity_times_mean_free_path_1e-16_ohm_m2": 17.4, "lowest_plasma_frequency_eV": 2.99, "highest_plasma_frequency_eV": 4.71, "resistivity_times_mean_free_path_along_best_axis_1e-16_ohm_m2": 10.7, "resistivity_times_mean_free_path_along_worst_axis_1e-16_ohm_m2": 25.4}, "structure": {"cell": {"a": 7.446, "c": 3.827}, "sites": [["Tm", "3f", 0.4037, 0, 0], ["Ir", "1a", 0, 0, 0], ["Ir", "2d", "1/3", "2/3", 0.5], ["Sn", "3g", 0.737, 0, 0.5]], "relaxed_in": "r²SCAN", "starting_structure": "a calculated one from the Materials Project"}, "ground_state": {"method": "r²SCAN", "program": "our DFT code", "energy_above_hull_meV_per_atom": 0, "magnetic_order_without_4f_moments": "none"}, "notes_on_the_results": {"notes": ["The plasma frequency is 2.99 eV in the ab plane and 4.71 along c, with a root mean square of 3.65. On their own k-mesh, these sums have 0.64 states per eV and atom at the Fermi level.", "The resistivity times λ is 25.4 × 10⁻¹⁶ Ω m² in the ab plane and 10.7 along c, with a harmonic mean of 17.4.", "The remaining notes are on the crystal's structure and ground state.", "Learned potentials relaxed some other structures of this formula and put them higher, and DFT didn't calculate them, so one may still be lower."]}, "run_times": {"this_property": ["Our DFT code, r²SCAN single point with band energies, 2 runs (9 atoms, 270 k-points): 28 s (bands at 56 k-points) and 40 s (bands at 108 k-points) on 4 vCPUs (AMD EPYC).", "Our DFT code, r²SCAN single point with band energies, 7 runs (9 atoms, 270 k-points): from 22 s (bands at 260 k-points) to 62 s (bands at 1,600 k-points) on 16 vCPUs (AMD EPYC), summing to 3.6 min.", "BoltzTraP2, band interpolation and Boltzmann transport, 5 runs (9 atoms, 6 bands): from 8 s (56 irreducible k-points) to 31 s (1,600 irreducible k-points) on 4 vCPUs (AMD EPYC), summing to 67 s.", "Together these used 67 vCPU-minutes."]}}